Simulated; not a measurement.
{"formula": "Mg4RhCu3", "space_group": "P4/mmm", "property": "relaxed structure and formation energy", "method": {"name": "r²SCAN", "program": "dft", "known_error": "On alloys and other crystals with few anions or none in our tests, it missed measured formation enthalpies by 0.05 eV per atom and volumes by 1.5% on average. Its competing phases and elements may have used any of our builds. Put on one zero, their energies agreed within 0.13 meV per atom in nine of ten, but about one magnetic run in fifty ended in another state."}, "notes": ["A learned potential took the relaxation's first steps, and DFT finished it. No distortion of lower symmetry was looked for, except any that an order of spins or orbitals brings, so the crystal may be unstable against one.", "The hull is built from a list of measured and predicted phases of these elements, in the same method. Most of those were relaxed by a learned potential and then loosely by DFT, which in a few left the potential's cell as it was.", "In our tests the cohesive energies of 22 transition metals missed by 0.4 eV per atom on average, and a compound carries its elements' errors in proportion.", "The states at the Fermi level are averaged over about 0.1 eV.", "A label such as Cu1 counts that element's sites, in the structure's order.", "The formation energy is relative to hcp Mg, fcc Rh and fcc Cu.", "Our list of phases has no other structure of this formula, so none was compared."], "values": {"formation_energy_eV_per_atom": -0.182, "energy_above_hull_meV_per_atom": 59, "cohesive_energy_eV_per_atom": 3.18, "band_gap_eV": 0.0, "states_at_fermi_level_per_eV_per_atom": 0.42, "unenhanced_sommerfeld_coefficient_mJ_per_K2_per_mol_of_atoms": 0.99, "density_g_per_cm3": 5.4, "volume_Å3_per_atom": 15.03, "magnetic_order": "none", "dimensions_of_bonding": 3, "is_polar": false, "nearest_neighbours_Å": {"Mg–Cu": 2.68, "Mg–Rh": 2.68}, "neighbours": {"Mg": "2 Rh at 2.68 Å, 6 Cu (2 at 2.68 and 4 at 2.70 Å) and 6 Mg (1 at 3.07, 4 at 3.11 and 1 at 3.14 Å)", "Rh": "8 Mg at 2.68 Å and 6 Cu (2 at 3.10 and 4 at 3.11 Å)", "Cu1": "8 Mg at 2.70 Å, 2 Rh at 3.10 Å and 4 Cu at 3.11 Å", "Cu2": "8 Mg at 2.68 Å, 2 Cu at 3.10 Å and 4 Rh at 3.11 Å", "Cu3": "8 Mg at 2.70 Å and 6 Cu (2 at 3.10 and 4 at 3.11 Å)"}, "lowest_mixture_of_other_formulas": [{"formula": "MgCu2", "space_group": "Fd-3m", "share_of_atoms": 0.5, "formation_energy_eV_per_atom": -0.126, "structure_is_from": "the Materials Project"}, {"formula": "Mg2Rh", "space_group": "I4/mmm", "share_of_atoms": 0.25, "formation_energy_eV_per_atom": -0.429, "structure_is_from": "the Materials Project"}, {"formula": "Mg4RhCu", "space_group": "I422", "share_of_atoms": 0.25, "formation_energy_eV_per_atom": -0.281, "structure_is_by_analogy": true}], "energy_above_that_mixture_meV_per_atom": 59}, "structure": {"cell": {"a": 4.4, "c": 6.21}, "sites": [["Mg", "4i", 0, 0.5, 0.2473], ["Rh", "1a", 0, 0, 0], ["Cu", "1b", 0, 0, 0.5], ["Cu", "1c", 0.5, 0.5, 0], ["Cu", "1d", 0.5, 0.5, 0.5]], "relaxed_in": "r²SCAN", "before_relaxation": {"source": "a calculated one from the Alexandria database", "space_group": "P4/mmm", "cell": {"a": 4.52, "c": 6.068}, "sites": [["Mg", "4i", 0, 0.5, 0.2468], ["Rh", "1a", 0, 0, 0], ["Cu", "1b", 0, 0, 0.5], ["Cu", "1c", 0.5, 0.5, 0], ["Cu", "1d", 0.5, 0.5, 0.5]]}}, "notes_on_the_results": {"notes": ["No lower state came from starting with parallel or opposed spins."]}, "run_times": {"relaxation_and_ground_state": ["The learned potential PET-MAD, first guess at the structure, which DFT may not use (8 atoms): 13 s on 4 vCPUs (AMD EPYC).", "r²SCAN single point, 9 runs: from 6 s (8 atoms, 256 k-points, light settings) to 22 s (16 atoms, 128 k-points, spin-polarised, light settings) on 4 vCPUs (AMD EPYC), summing to 2.0 min.", "r²SCAN single point (16 atoms, 128 k-points, spin-polarised, light settings): 12 s on 16 vCPUs (AMD EPYC).", "r²SCAN relaxation (8 atoms, 288 k-points, 5 steps): 12 s on 4 vCPUs (AMD EPYC).", "r²SCAN relaxation (8 atoms, 720 k-points, 4 steps): 10 s on 16 vCPUs (AMD EPYC).", "r²SCAN single point with band energies (8 atoms, 392 k-points, bands at 186 k-points): 12 s on 4 vCPUs (AMD EPYC).", "Together these used 17 vCPU-minutes."]}}